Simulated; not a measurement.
{"material": "amorphous Sc₀.₆Ca₀.₄O₁.₃ on 4H-SiC", "family": "amorphous insulators on GaN and silicon carbide", "design": {"channel": "4H-SiC", "host": "Sc", "guest": "Ca", "share": 0.4, "nitrogen": 0}, "what": "one periodic stack of amorphous Sc₀.₆Ca₀.₄O₁.₃ and 4H-SiC(0001), with two interfaces", "formula": "Ca17Sc26C120H24O68Si120", "method": "Quenched from the melt with the learned potential PET-MAD, and partly relaxed in r²SCAN with the channel's inner planes held. The barriers use this stack's line-up, HSE06 edges for the channel, and dielectric-dependent PBE0 edges for the vibrating glass. The channel is two mirrored halves, whose backs are capped with hydrogen and face each other across a gap.", "check_against_measurements": {"summary": "Barriers for holes were compared with 18 photoemission values from three groups, mostly of simple oxides on GaN. A change of insulator within one group's values was 0.63 eV off, against 1.03 eV for predicting no change, but among the metal oxides alone it was hardly better than predicting no change. Barriers for electrons failed the same check (1.6 eV off, no better than no change), and oxynitrides, the interface's own dipole and the other properties are unchecked.", "properties": {"barrier for holes": {"bar": "missed, with an error in a change of 0.63 eV, where 0.5 was allowed and predicting no change gives 1.03", "least_change_taken_as_resolved": "0.65 eV"}}, "failed": {"barrier for electrons": "an error in a change of 1.63 eV, against a bar of 0.50 and 1.60 for predicting no change"}}, "caveats": ["The hybrid's gaps of these glasses can miss those of real films by about 2 eV either way. Silica's is 9.9 eV against a measured 8.9 (Afanas'ev and Stesmans, 2000), and MgO's barriers on GaN are 2.3 eV for holes and 0.1 for electrons, against a measured 1.2 and 2.8 (Supardan and colleagues, 2019)."], "caution": "Some of these results are doubtful; see the notes after them.", "quench_ps": 13.8, "barriers_ev": {"electrons": 0.156, "holes": 2.361}, "r2scan_gap_at_one_k_point_ev": 1.663, "largest_force_left_ev_angstrom": 0.188, "structure_from_learned_potential": {"lattice_angstrom": [[9.228, 5.328, 0.0], [-9.228, 5.328, 0.0], [0.0, 0.0, 47.498]], "sites_fractional": [["Si", 0.0017, 0.506, 0.578], ["Si", 0.1651, 0.8361, 0.5786], ["Si", 0.9974, 0.0011, 0.5777], ["Si", 0.1702, 0.3371, 0.5754], ["Si", 0.3353, 0.672, 0.5781], ["Si", 0.3321, 0.1696, 0.5775], ["Si", 0.4989, 0.5034, 0.5766], ["Si", 0.668, 0.8372, 0.5779], ["Si", 0.5001, 0.0054, 0.5785], ["Si", 0.6646, 0.3342, 0.5775], ["Si", 0.8343, 0.6697, 0.5775], ["Si", 0.8372, 0.1735, 0.5771], ["C", 0.168, 0.6715, 0.5646], ["C", 0.3325, 0.0024, 0.5649], ["C", 0.1654, 0.1664, 0.5637], ["C", 0.3356, 0.5059, 0.5633], ["C", 0.5019, 0.8388, 0.5647], ["C", 0.4986, 0.3355, 0.564], ["C", 0.6675, 0.6698, 0.5643], ["C", 0.8332, 0.0031, 0.5641], ["C", 0.6669, 0.1694, 0.5643], ["C", 0.8327, 0.5018, 0.5645], ["C", 0.9997, 0.8353, 0.5642], ["C", 0.003, 0.3397, 0.5638], ["Si", 0.1669, 0.6676, 0.5245], ["Si", 0.333, 0.0001, 0.5245], ["Si", 0.1662, 0.166, 0.524], ["Si", 0.3338, 0.5014, 0.5238], ["Si", 0.5004, 0.8346, 0.5245], ["Si", 0.4995, 0.3334, 0.5241], ["Si", 0.6669, 0.6673, 0.5242], ["Si", 0.8332, 0.0004, 0.5243], ["Si", 0.6664, 0.1668, 0.5243], ["Si", 0.8332, 0.5002, 0.5244], ["Si", 0.0, 0.8335, 0.5243], ["Si", 0.0004, 0.3347, 0.5241], ["C", 0.1667, 0.5, 0.5108], ["C", 0.3333, 0.8333, 0.5108], ["C", 0.1667, 1.0, 0.5108], ["C", 0.3333, 0.3333, 0.5108], ["C", 0.5, 0.6667, 0.5108], ["C", 0.5, 0.1667, 0.5108], ["C", 0.6667, 0.5, 0.5108], ["C", 0.8333, 0.8333, 0.5108], ["C", 0.6667, 1.0, 0.5108], ["C", 0.8333, 0.3333, 0.5108], ["C", 0.0, 0.6667, 0.5108], ["C", 0.0, 0.1667, 0.5108], ["Si", 0.1667, 0.5, 0.4709], ["Si", 0.3333, 0.8333, 0.4709], ["Si", 0.1667, 1.0, 0.4709], ["Si", 0.3333, 0.3333, 0.4709], ["Si", 0.5, 0.6667, 0.4709], ["Si", 0.5, 0.1667, 0.4709], ["Si", 0.6667, 0.5, 0.4709], ["Si", 0.8333, 0.8333, 0.4709], ["Si", 0.6667, 1.0, 0.4709], ["Si", 0.8333, 0.3333, 0.4709], ["Si", 0.0, 0.6667, 0.4709], ["Si", 0.0, 0.1667, 0.4709], ["C", 0.1667, 0.6667, 0.4577], ["C", 0.3333, 0.0, 0.4577], ["C", 0.1667, 0.1667, 0.4577], ["C", 0.3333, 0.5, 0.4577], ["C", 0.5, 0.8333, 0.4577], ["C", 0.5, 0.3333, 0.4577], ["C", 0.6667, 0.6667, 0.4577], ["C", 0.8333, 0.0, 0.4577], ["C", 0.6667, 0.1667, 0.4577], ["C", 0.8333, 0.5, 0.4577], ["C", 0.0, 0.8333, 0.4577], ["C", 0.0, 0.3333, 0.4577], ["Si", 0.1667, 0.6667, 0.4179], ["Si", 0.3333, 0.0, 0.4179], ["Si", 0.1667, 0.1667, 0.4179], ["Si", 0.3333, 0.5, 0.4179], ["Si", 0.5, 0.8333, 0.4179], ["Si", 0.5, 0.3333, 0.4179], ["Si", 0.6667, 0.6667, 0.4179], ["Si", 0.8333, 0.0, 0.4179], ["Si", 0.6667, 0.1667, 0.4179], ["Si", 0.8333, 0.5, 0.4179], ["Si", 0.0, 0.8333, 0.4179], ["Si", 0.0, 0.3333, 0.4179], ["C", 1.0, 0.5, 0.4048], ["C", 0.1667, 0.8333, 0.4048], ["C", 0.0, 0.0, 0.4048], ["C", 0.1667, 0.3333, 0.4048], ["C", 0.3333, 0.6667, 0.4048], ["C", 0.3333, 0.1667, 0.4048], ["C", 0.5, 0.5, 0.4048], ["C", 0.6667, 0.8333, 0.4048], ["C", 0.5, 1.0, 0.4048], ["C", 0.6667, 0.3333, 0.4048], ["C", 0.8333, 0.6667, 0.4048], ["C", 0.8333, 0.1667, 0.4048], ["Si", 1.0, 0.5, 0.3649], ["Si", 0.1667, 0.8333, 0.3649], ["Si", 0.0, 0.0, 0.3649], ["Si", 0.1667, 0.3333, 0.3649], ["Si", 0.3333, 0.6667, 0.3649], ["Si", 0.3333, 0.1667, 0.3649], ["Si", 0.5, 0.5, 0.3649], ["Si", 0.6667, 0.8333, 0.3649], ["Si", 0.5, 1.0, 0.3649], ["Si", 0.6667, 0.3333, 0.3649], ["Si", 0.8333, 0.6667, 0.3649], ["Si", 0.8333, 0.1667, 0.3649], ["C", 0.1667, 0.6667, 0.3516], ["C", 0.3333, 0.0, 0.3516], ["C", 0.1667, 0.1667, 0.3516], ["C", 0.3333, 0.5, 0.3516], ["C", 0.5, 0.8333, 0.3516], ["C", 0.5, 0.3333, 0.3516], ["C", 0.6667, 0.6667, 0.3516], ["C", 0.8333, 0.0, 0.3516], ["C", 0.6667, 0.1667, 0.3516], ["C", 0.8333, 0.5, 0.3516], ["C", 0.0, 0.8333, 0.3516], ["C", 0.0, 0.3333, 0.3516], ["H", 0.1667, 0.6667, 0.3291], ["H", 0.3333, 0.0, 0.3291], ["H", 0.1667, 0.1667, 0.3291], ["H", 0.3333, 0.5, 0.3291], ["H", 0.5, 0.8333, 0.3291], ["H", 0.5, 0.3333, 0.3291], ["H", 0.6667, 0.6667, 0.3291], ["H", 0.8333, 0.0, 0.3291], ["H", 0.6667, 0.1667, 0.3291], ["H", 0.8333, 0.5, 0.3291], ["H", 0.0, 0.8333, 0.3291], ["H", 0.0, 0.3333, 0.3291], ["Si", 0.9993, 0.498, 0.999], ["Si", 0.1684, 0.8316, 0.9992], ["Si", 0.9995, 0.9975, 0.9979], ["Si", 0.1691, 0.3334, 0.0008], ["Si", 0.3322, 0.6613, 0.0011], ["Si", 0.3316, 0.1635, 0.0012], ["Si", 0.4993, 0.4971, 0.0006], ["Si", 0.6603, 0.831, 0.9984], ["Si", 0.5025, 0.0024, 0.0003], ["Si", 0.6664, 0.3299, 0.0001], ["Si", 0.8315, 0.6664, 0.9978], ["Si", 0.8322, 0.1646, 0.0004], ["C", 0.1651, 0.6643, 0.0127], ["C", 0.3331, 0.9979, 0.0133], ["C", 0.1642, 0.1638, 0.0129], ["C", 0.3341, 0.4974, 0.0144], ["C", 0.4972, 0.8326, 0.0133], ["C", 0.5001, 0.3308, 0.0134], ["C", 0.6657, 0.6661, 0.0124], ["C", 0.8326, 0.9971, 0.0119], ["C", 0.6682, 0.1663, 0.014], ["C", 0.833, 0.4997, 0.012], ["C", 0.0005, 0.8321, 0.0119], ["C", 0.0002, 0.3323, 0.013], ["Si", 0.166, 0.6664, 0.0528], ["Si", 0.3331, 0.9992, 0.0531], ["Si", 0.1657, 0.1657, 0.0529], ["Si", 0.3337, 0.4996, 0.0535], ["Si", 0.4998, 0.8333, 0.0529], ["Si", 0.5002, 0.333, 0.0531], ["Si", 0.6668, 0.6669, 0.0524], ["Si", 0.8334, 0.9992, 0.0523], ["Si", 0.667, 0.1667, 0.0533], ["Si", 0.8334, 0.5003, 0.0524], ["Si", 1.0, 0.8332, 0.0523], ["Si", 0.9999, 0.3333, 0.0529], ["C", 0.1667, 0.5, 0.0661], ["C", 0.3333, 0.8333, 0.0661], ["C", 0.1667, 1.0, 0.0661], ["C", 0.3333, 0.3333, 0.0661], ["C", 0.5, 0.6667, 0.0661], ["C", 0.5, 0.1667, 0.0661], ["C", 0.6667, 0.5, 0.0661], ["C", 0.8333, 0.8333, 0.0661], ["C", 0.6667, 1.0, 0.0661], ["C", 0.8333, 0.3333, 0.0661], ["C", 0.0, 0.6667, 0.0661], ["C", 0.0, 0.1667, 0.0661], ["Si", 0.1667, 0.5, 0.106], ["Si", 0.3333, 0.8333, 0.106], ["Si", 0.1667, 1.0, 0.106], ["Si", 0.3333, 0.3333, 0.106], ["Si", 0.5, 0.6667, 0.106], ["Si", 0.5, 0.1667, 0.106], ["Si", 0.6667, 0.5, 0.106], ["Si", 0.8333, 0.8333, 0.106], ["Si", 0.6667, 1.0, 0.106], ["Si", 0.8333, 0.3333, 0.106], ["Si", 0.0, 0.6667, 0.106], ["Si", 0.0, 0.1667, 0.106], ["C", 0.1667, 0.6667, 0.1193], ["C", 0.3333, 0.0, 0.1193], ["C", 0.1667, 0.1667, 0.1193], ["C", 0.3333, 0.5, 0.1193], ["C", 0.5, 0.8333, 0.1193], ["C", 0.5, 0.3333, 0.1193], ["C", 0.6667, 0.6667, 0.1193], ["C", 0.8333, 0.0, 0.1193], ["C", 0.6667, 0.1667, 0.1193], ["C", 0.8333, 0.5, 0.1193], ["C", 0.0, 0.8333, 0.1193], ["C", 0.0, 0.3333, 0.1193], ["Si", 0.1667, 0.6667, 0.159], ["Si", 0.3333, 0.0, 0.159], ["Si", 0.1667, 0.1667, 0.159], ["Si", 0.3333, 0.5, 0.159], ["Si", 0.5, 0.8333, 0.159], ["Si", 0.5, 0.3333, 0.159], ["Si", 0.6667, 0.6667, 0.159], ["Si", 0.8333, 0.0, 0.159], ["Si", 0.6667, 0.1667, 0.159], ["Si", 0.8333, 0.5, 0.159], ["Si", 0.0, 0.8333, 0.159], ["Si", 0.0, 0.3333, 0.159], ["C", 1.0, 0.5, 0.1722], ["C", 0.1667, 0.8333, 0.1722], ["C", 0.0, 0.0, 0.1722], ["C", 0.1667, 0.3333, 0.1722], ["C", 0.3333, 0.6667, 0.1722], ["C", 0.3333, 0.1667, 0.1722], ["C", 0.5, 0.5, 0.1722], ["C", 0.6667, 0.8333, 0.1722], ["C", 0.5, 1.0, 0.1722], ["C", 0.6667, 0.3333, 0.1722], ["C", 0.8333, 0.6667, 0.1722], ["C", 0.8333, 0.1667, 0.1722], ["Si", 1.0, 0.5, 0.212], ["Si", 0.1667, 0.8333, 0.212], ["Si", 0.0, 0.0, 0.212], ["Si", 0.1667, 0.3333, 0.212], ["Si", 0.3333, 0.6667, 0.212], ["Si", 0.3333, 0.1667, 0.212], ["Si", 0.5, 0.5, 0.212], ["Si", 0.6667, 0.8333, 0.212], ["Si", 0.5, 1.0, 0.212], ["Si", 0.6667, 0.3333, 0.212], ["Si", 0.8333, 0.6667, 0.212], ["Si", 0.8333, 0.1667, 0.212], ["C", 0.1667, 0.6667, 0.2253], ["C", 0.3333, 0.0, 0.2253], ["C", 0.1667, 0.1667, 0.2253], ["C", 0.3333, 0.5, 0.2253], ["C", 0.5, 0.8333, 0.2253], ["C", 0.5, 0.3333, 0.2253], ["C", 0.6667, 0.6667, 0.2253], ["C", 0.8333, 0.0, 0.2253], ["C", 0.6667, 0.1667, 0.2253], ["C", 0.8333, 0.5, 0.2253], ["C", 0.0, 0.8333, 0.2253], ["C", 0.0, 0.3333, 0.2253], ["H", 0.1667, 0.6667, 0.2478], ["H", 0.3333, 0.0, 0.2478], ["H", 0.1667, 0.1667, 0.2478], ["H", 0.3333, 0.5, 0.2478], ["H", 0.5, 0.8333, 0.2478], ["H", 0.5, 0.3333, 0.2478], ["H", 0.6667, 0.6667, 0.2478], ["H", 0.8333, 0.0, 0.2478], ["H", 0.6667, 0.1667, 0.2478], ["H", 0.8333, 0.5, 0.2478], ["H", 0.0, 0.8333, 0.2478], ["H", 0.0, 0.3333, 0.2478], ["O", 0.0535, 0.7816, 0.8431], ["O", 0.619, 0.303, 0.9112], ["O", 0.3257, 0.1362, 0.9115], ["Ca", 0.2113, 0.5454, 0.6953], ["Sc", 0.1905, 0.4386, 0.7543], ["Sc", 0.9969, 0.6574, 0.6423], ["O", 0.1613, 0.1863, 0.6618], ["O", 0.5069, 0.8278, 0.6651], ["Ca", 0.5244, 0.8269, 0.8786], ["Ca", 0.1801, 0.1261, 0.7595], ["Sc", 0.6663, 0.5019, 0.6354], ["O", 0.0716, 0.2564, 0.7815], ["O", 0.5298, 0.0042, 0.9068], ["O", 0.9905, 0.9905, 0.6123], ["O", 0.4979, 0.5042, 0.6117], ["O", 0.3455, 0.9874, 0.8547], ["O", 0.1326, 0.7906, 0.74], ["O", 0.3465, 0.6819, 0.6122], ["O", 0.0638, 0.5739, 0.8932], ["Sc", 0.3219, 0.346, 0.6391], ["Sc", 0.806, 0.3392, 0.6866], ["O", 0.4081, 0.2255, 0.7439], ["O", 0.6494, 0.3314, 0.612], ["Ca", 0.6385, 0.9584, 0.7023], ["Ca", 0.6655, 0.5418, 0.6982], ["Ca", 0.913, 0.5778, 0.748], ["O", 0.498, 0.0169, 0.6134], ["O", 0.3286, 0.6438, 0.9671], ["O", 0.1308, 0.6824, 0.673], ["O", 0.8312, 0.1725, 0.9655], ["O", 0.0064, 0.994, 0.9625], ["Sc", 0.5951, 0.4486, 0.8839], ["Sc", 0.1707, 0.991, 0.9403], ["Sc", 0.6683, 0.1616, 0.9374], ["Ca", 0.3169, 0.2021, 0.6984], ["O", 0.1857, 0.3386, 0.6092], ["O", 0.989, 0.3373, 0.6823], ["O", 0.2404, 0.1149, 0.8078], ["Sc", 0.49, 0.673, 0.6407], ["Sc", 0.9214, 0.1468, 0.8842], ["Ca", 0.8528, 0.4017, 0.8745], ["Sc", 0.0484, 0.8328, 0.7046], ["O", 0.6463, 0.8311, 0.9646], ["O", 0.0044, 0.5179, 0.6125], ["O", 0.6912, 0.2283, 0.7782], ["O", 0.5923, 0.2967, 0.8562], ["O", 0.8572, 0.7015, 0.7188], ["Sc", 0.157, 0.0173, 0.6394], ["Sc", 0.0046, 0.3276, 0.9438], ["O", 0.3226, 0.0365, 0.6635], ["O", 0.0735, 0.1021, 0.8715], ["Sc", 0.0015, 0.1557, 0.6974], ["O", 0.4896, 0.991, 0.731], ["O", 0.7213, 0.3782, 0.7209], ["O", 0.7754, 0.9285, 0.8888], ["O", 0.1496, 0.3478, 0.9118], ["Sc", 0.8784, 0.2325, 0.763], ["Sc", 0.4875, 0.3123, 0.9427], ["O", 0.9998, 0.4909, 0.964], ["Ca", 0.1398, 0.2439, 0.8276], ["O", 0.6649, 0.6645, 0.6587], ["O", 0.8371, 0.9996, 0.6707], ["O", 0.2996, 0.7015, 0.8585], ["Sc", 0.1731, 0.7749, 0.8735], ["Sc", 0.2508, 0.2589, 0.891], ["Ca", 0.9559, 0.6263, 0.9308], ["O", 0.6712, 0.8347, 0.6128], ["O", 0.0833, 0.848, 0.9081], ["O", 0.3106, 0.3991, 0.8604], ["Sc", 0.8327, 0.8519, 0.6436], ["Sc", 0.2113, 0.5145, 0.8781], ["Sc", 0.3459, 0.5069, 0.9393], ["O", 0.8132, 0.5011, 0.6632], ["O", 0.18, 0.8363, 0.964], ["O", 0.3264, 0.5052, 0.6606], ["Ca", 0.0295, 0.3489, 0.6362], ["O", 0.1745, 0.3419, 0.9661], ["O", 0.1912, 0.3267, 0.7221], ["O", 0.1571, 0.8376, 0.6135], ["O", 0.3305, 0.1724, 0.6128], ["O", 0.8339, 0.6689, 0.6126], ["O", 0.841, 0.1282, 0.7273], ["O", 0.4979, 0.3486, 0.6617], ["O", 0.0045, 0.4336, 0.751], ["Ca", 0.9273, 0.8453, 0.8725], ["O", 0.8505, 0.246, 0.9122], ["O", 0.4445, 0.423, 0.9127], ["O", 0.091, 0.0323, 0.7148], ["O", 0.9867, 0.3094, 0.8571], ["Ca", 0.3234, 0.8344, 0.6456], ["O", 0.6456, 0.163, 0.67], ["Sc", 0.3275, 0.8342, 0.7525], ["Ca", 0.5092, 0.1733, 0.8105], ["Ca", 0.3798, 0.8261, 0.9398], ["O", 0.9988, 0.8403, 0.6605], ["O", 0.4879, 0.4809, 0.966], ["Ca", 0.6868, 0.0271, 0.6391], ["Sc", 0.4699, 0.1237, 0.8845], ["O", 0.3175, 0.644, 0.7429], ["O", 0.8324, 0.6728, 0.9636], ["O", 0.7814, 0.6099, 0.8908], ["O", 0.6565, 0.3164, 0.9654], ["O", 0.3563, 0.9308, 0.7911], ["O", 0.5149, 0.018, 0.966], ["Ca", 0.7922, 0.8249, 0.936], ["Sc", 0.573, 0.1976, 0.7423], ["O", 0.3266, 0.1575, 0.9665], ["Sc", 0.5022, 0.1754, 0.6426], ["Sc", 0.2197, 0.9296, 0.8191], ["O", 0.3778, 0.6522, 0.9094], ["O", 0.8474, 0.1846, 0.6109]]}, "structure_after_r2scan": {"lattice_angstrom": [[9.228, 5.328, 0.0], [-9.228, 5.328, 0.0], [0.0, 0.0, 47.498]], "sites_fractional": [["Si", 0.0011, 0.505, 0.5777], ["Si", 0.1644, 0.8348, 0.5782], ["Si", 0.9966, 0.0001, 0.5773], ["Si", 0.1694, 0.3359, 0.5753], ["Si", 0.3346, 0.6709, 0.5779], ["Si", 0.3315, 0.1688, 0.5772], ["Si", 0.498, 0.5022, 0.5764], ["Si", 0.667, 0.8359, 0.5775], ["Si", 0.499, 0.0041, 0.5781], ["Si", 0.6639, 0.333, 0.5771], ["Si", 0.8336, 0.6685, 0.5772], ["Si", 0.8359, 0.1718, 0.5766], ["C", 0.1675, 0.6705, 0.5645], ["C", 0.3317, 0.0016, 0.5648], ["C", 0.1649, 0.1657, 0.5636], ["C", 0.3347, 0.5048, 0.5633], ["C", 0.5011, 0.8377, 0.5646], ["C", 0.4981, 0.3348, 0.5639], ["C", 0.6668, 0.6686, 0.5643], ["C", 0.8325, 0.0019, 0.5639], ["C", 0.666, 0.1684, 0.5641], ["C", 0.832, 0.5008, 0.5645], ["C", 0.999, 0.8343, 0.5641], ["C", 0.0023, 0.3386, 0.5637], ["Si", 0.1669, 0.6674, 0.5245], ["Si", 0.3328, 0.9999, 0.5245], ["Si", 0.1662, 0.1658, 0.524], ["Si", 0.3338, 0.5013, 0.5238], ["Si", 0.5004, 0.8344, 0.5245], ["Si", 0.4994, 0.3333, 0.5241], ["Si", 0.6667, 0.667, 0.5242], ["Si", 0.833, 0.0, 0.5242], ["Si", 0.6662, 0.1666, 0.5243], ["Si", 0.8331, 0.5, 0.5243], ["Si", 0.9999, 0.8333, 0.5242], ["Si", 0.0004, 0.3346, 0.524], ["C", 0.1667, 0.5, 0.5108], ["C", 0.3333, 0.8333, 0.5108], ["C", 0.1667, 1.0, 0.5108], ["C", 0.3333, 0.3333, 0.5108], ["C", 0.5, 0.6667, 0.5108], ["C", 0.5, 0.1667, 0.5108], ["C", 0.6667, 0.5, 0.5108], ["C", 0.8333, 0.8333, 0.5108], ["C", 0.6667, 1.0, 0.5108], ["C", 0.8333, 0.3333, 0.5108], ["C", 0.0, 0.6667, 0.5108], ["C", 0.0, 0.1667, 0.5108], ["Si", 0.1667, 0.5, 0.4709], ["Si", 0.3333, 0.8333, 0.4709], ["Si", 0.1667, 1.0, 0.4709], ["Si", 0.3333, 0.3333, 0.4709], ["Si", 0.5, 0.6667, 0.4709], ["Si", 0.5, 0.1667, 0.4709], ["Si", 0.6667, 0.5, 0.4709], ["Si", 0.8333, 0.8333, 0.4709], ["Si", 0.6667, 1.0, 0.4709], ["Si", 0.8333, 0.3333, 0.4709], ["Si", 0.0, 0.6667, 0.4709], ["Si", 0.0, 0.1667, 0.4709], ["C", 0.1667, 0.6667, 0.4577], ["C", 0.3333, 0.0, 0.4577], ["C", 0.1667, 0.1667, 0.4577], ["C", 0.3333, 0.5, 0.4577], ["C", 0.5, 0.8333, 0.4577], ["C", 0.5, 0.3333, 0.4577], ["C", 0.6667, 0.6667, 0.4577], ["C", 0.8333, 0.0, 0.4577], ["C", 0.6667, 0.1667, 0.4577], ["C", 0.8333, 0.5, 0.4577], ["C", 0.0, 0.8333, 0.4577], ["C", 0.0, 0.3333, 0.4577], ["Si", 0.1667, 0.6667, 0.4179], ["Si", 0.3333, 0.0, 0.4179], ["Si", 0.1667, 0.1667, 0.4179], ["Si", 0.3333, 0.5, 0.4179], ["Si", 0.5, 0.8333, 0.4179], ["Si", 0.5, 0.3333, 0.4179], ["Si", 0.6667, 0.6667, 0.4179], ["Si", 0.8333, 0.0, 0.4179], ["Si", 0.6667, 0.1667, 0.4179], ["Si", 0.8333, 0.5, 0.4179], ["Si", 0.0, 0.8333, 0.4179], ["Si", 0.0, 0.3333, 0.4179], ["C", 1.0, 0.5, 0.4048], ["C", 0.1667, 0.8333, 0.4048], ["C", 0.0, 0.0, 0.4048], ["C", 0.1667, 0.3333, 0.4048], ["C", 0.3333, 0.6667, 0.4048], ["C", 0.3333, 0.1667, 0.4048], ["C", 0.5, 0.5, 0.4048], ["C", 0.6667, 0.8333, 0.4048], ["C", 0.5, 1.0, 0.4048], ["C", 0.6667, 0.3333, 0.4048], ["C", 0.8333, 0.6667, 0.4048], ["C", 0.8333, 0.1667, 0.4048], ["Si", 1.0, 0.5, 0.3649], ["Si", 0.1667, 0.8333, 0.3649], ["Si", 0.0, 0.0, 0.3649], ["Si", 0.1667, 0.3333, 0.3649], ["Si", 0.3333, 0.6667, 0.3649], ["Si", 0.3333, 0.1667, 0.3649], ["Si", 0.5, 0.5, 0.3649], ["Si", 0.6667, 0.8333, 0.3649], ["Si", 0.5, 1.0, 0.3649], ["Si", 0.6667, 0.3333, 0.3649], ["Si", 0.8333, 0.6667, 0.3649], ["Si", 0.8333, 0.1667, 0.3649], ["C", 0.1667, 0.6667, 0.3516], ["C", 0.3333, 0.0, 0.3516], ["C", 0.1667, 0.1667, 0.3516], ["C", 0.3333, 0.5, 0.3516], ["C", 0.5, 0.8333, 0.3516], ["C", 0.5, 0.3333, 0.3516], ["C", 0.6667, 0.6667, 0.3516], ["C", 0.8333, 0.0, 0.3516], ["C", 0.6667, 0.1667, 0.3516], ["C", 0.8333, 0.5, 0.3516], ["C", 0.0, 0.8333, 0.3516], ["C", 0.0, 0.3333, 0.3516], ["H", 0.1667, 0.6667, 0.3291], ["H", 0.3333, 0.0, 0.3291], ["H", 0.1667, 0.1667, 0.3291], ["H", 0.3333, 0.5, 0.3291], ["H", 0.5, 0.8333, 0.3291], ["H", 0.5, 0.3333, 0.3291], ["H", 0.6667, 0.6667, 0.3291], ["H", 0.8333, 0.0, 0.3291], ["H", 0.6667, 0.1667, 0.3291], ["H", 0.8333, 0.5, 0.3291], ["H", 0.0, 0.8333, 0.3291], ["H", 0.0, 0.3333, 0.3291], ["Si", 0.9999, 0.4972, 0.9989], ["Si", 0.1688, 0.8318, 0.9992], ["Si", 0.9996, 0.9963, 0.9977], ["Si", 0.1704, 0.3327, 0.0011], ["Si", 0.3324, 0.6619, 0.001], ["Si", 0.3321, 0.163, 0.0013], ["Si", 0.5008, 0.4974, 0.0007], ["Si", 0.6611, 0.8301, 0.9983], ["Si", 0.5034, 0.0019, 0.0005], ["Si", 0.6662, 0.3293, 0.0004], ["Si", 0.8337, 0.6649, 0.9979], ["Si", 0.8329, 0.164, 0.0006], ["C", 0.1653, 0.664, 0.0125], ["C", 0.334, 0.9978, 0.0133], ["C", 0.1647, 0.1629, 0.0128], ["C", 0.3354, 0.4981, 0.0142], ["C", 0.498, 0.8321, 0.0131], ["C", 0.5, 0.3305, 0.0134], ["C", 0.6674, 0.6656, 0.0122], ["C", 0.833, 0.9964, 0.0117], ["C", 0.6688, 0.1659, 0.014], ["C", 0.8336, 0.4982, 0.012], ["C", 0.001, 0.8317, 0.0119], ["C", 0.0013, 0.3319, 0.0129], ["Si", 0.1659, 0.6663, 0.0527], ["Si", 0.3332, 0.9992, 0.053], ["Si", 0.1656, 0.1654, 0.0529], ["Si", 0.334, 0.4998, 0.0535], ["Si", 0.4997, 0.8332, 0.0529], ["Si", 0.5001, 0.3329, 0.0532], ["Si", 0.667, 0.6667, 0.0524], ["Si", 0.8334, 0.9989, 0.0523], ["Si", 0.6671, 0.1665, 0.0533], ["Si", 0.8335, 0.4999, 0.0524], ["Si", 0.0, 0.8331, 0.0522], ["Si", 0.0001, 0.3333, 0.0529], ["C", 0.1667, 0.5, 0.0661], ["C", 0.3333, 0.8333, 0.0661], ["C", 0.1667, 1.0, 0.0661], ["C", 0.3333, 0.3333, 0.0661], ["C", 0.5, 0.6667, 0.0661], ["C", 0.5, 0.1667, 0.0661], ["C", 0.6667, 0.5, 0.0661], ["C", 0.8333, 0.8333, 0.0661], ["C", 0.6667, 1.0, 0.0661], ["C", 0.8333, 0.3333, 0.0661], ["C", 0.0, 0.6667, 0.0661], ["C", 0.0, 0.1667, 0.0661], ["Si", 0.1667, 0.5, 0.106], ["Si", 0.3333, 0.8333, 0.106], ["Si", 0.1667, 1.0, 0.106], ["Si", 0.3333, 0.3333, 0.106], ["Si", 0.5, 0.6667, 0.106], ["Si", 0.5, 0.1667, 0.106], ["Si", 0.6667, 0.5, 0.106], ["Si", 0.8333, 0.8333, 0.106], ["Si", 0.6667, 1.0, 0.106], ["Si", 0.8333, 0.3333, 0.106], ["Si", 0.0, 0.6667, 0.106], ["Si", 0.0, 0.1667, 0.106], ["C", 0.1667, 0.6667, 0.1193], ["C", 0.3333, 0.0, 0.1193], ["C", 0.1667, 0.1667, 0.1193], ["C", 0.3333, 0.5, 0.1193], ["C", 0.5, 0.8333, 0.1193], ["C", 0.5, 0.3333, 0.1193], ["C", 0.6667, 0.6667, 0.1193], ["C", 0.8333, 0.0, 0.1193], ["C", 0.6667, 0.1667, 0.1193], ["C", 0.8333, 0.5, 0.1193], ["C", 0.0, 0.8333, 0.1193], ["C", 0.0, 0.3333, 0.1193], ["Si", 0.1667, 0.6667, 0.159], ["Si", 0.3333, 0.0, 0.159], ["Si", 0.1667, 0.1667, 0.159], ["Si", 0.3333, 0.5, 0.159], ["Si", 0.5, 0.8333, 0.159], ["Si", 0.5, 0.3333, 0.159], ["Si", 0.6667, 0.6667, 0.159], ["Si", 0.8333, 0.0, 0.159], ["Si", 0.6667, 0.1667, 0.159], ["Si", 0.8333, 0.5, 0.159], ["Si", 0.0, 0.8333, 0.159], ["Si", 0.0, 0.3333, 0.159], ["C", 1.0, 0.5, 0.1722], ["C", 0.1667, 0.8333, 0.1722], ["C", 0.0, 0.0, 0.1722], ["C", 0.1667, 0.3333, 0.1722], ["C", 0.3333, 0.6667, 0.1722], ["C", 0.3333, 0.1667, 0.1722], ["C", 0.5, 0.5, 0.1722], ["C", 0.6667, 0.8333, 0.1722], ["C", 0.5, 1.0, 0.1722], ["C", 0.6667, 0.3333, 0.1722], ["C", 0.8333, 0.6667, 0.1722], ["C", 0.8333, 0.1667, 0.1722], ["Si", 1.0, 0.5, 0.212], ["Si", 0.1667, 0.8333, 0.212], ["Si", 0.0, 0.0, 0.212], ["Si", 0.1667, 0.3333, 0.212], ["Si", 0.3333, 0.6667, 0.212], ["Si", 0.3333, 0.1667, 0.212], ["Si", 0.5, 0.5, 0.212], ["Si", 0.6667, 0.8333, 0.212], ["Si", 0.5, 1.0, 0.212], ["Si", 0.6667, 0.3333, 0.212], ["Si", 0.8333, 0.6667, 0.212], ["Si", 0.8333, 0.1667, 0.212], ["C", 0.1667, 0.6667, 0.2253], ["C", 0.3333, 0.0, 0.2253], ["C", 0.1667, 0.1667, 0.2253], ["C", 0.3333, 0.5, 0.2253], ["C", 0.5, 0.8333, 0.2253], ["C", 0.5, 0.3333, 0.2253], ["C", 0.6667, 0.6667, 0.2253], ["C", 0.8333, 0.0, 0.2253], ["C", 0.6667, 0.1667, 0.2253], ["C", 0.8333, 0.5, 0.2253], ["C", 0.0, 0.8333, 0.2253], ["C", 0.0, 0.3333, 0.2253], ["H", 0.1667, 0.6667, 0.2478], ["H", 0.3333, 0.0, 0.2478], ["H", 0.1667, 0.1667, 0.2478], ["H", 0.3333, 0.5, 0.2478], ["H", 0.5, 0.8333, 0.2478], ["H", 0.5, 0.3333, 0.2478], ["H", 0.6667, 0.6667, 0.2478], ["H", 0.8333, 0.0, 0.2478], ["H", 0.6667, 0.1667, 0.2478], ["H", 0.8333, 0.5, 0.2478], ["H", 0.0, 0.8333, 0.2478], ["H", 0.0, 0.3333, 0.2478], ["O", 0.063, 0.7896, 0.8417], ["O", 0.6272, 0.3069, 0.9125], ["O", 0.3299, 0.1494, 0.9115], ["Ca", 0.2009, 0.5387, 0.6949], ["Sc", 0.194, 0.4467, 0.7538], ["Sc", 0.995, 0.6556, 0.6418], ["O", 0.1601, 0.1848, 0.6615], ["O", 0.5072, 0.829, 0.6647], ["Ca", 0.538, 0.8363, 0.8804], ["Ca", 0.1673, 0.1309, 0.7577], ["Sc", 0.6646, 0.4991, 0.635], ["O", 0.0648, 0.274, 0.7805], ["O", 0.5355, 0.0122, 0.9067], ["O", 0.9899, 0.9897, 0.6119], ["O", 0.4969, 0.5029, 0.6116], ["O", 0.3544, 0.0088, 0.8531], ["O", 0.137, 0.7949, 0.7398], ["O", 0.3454, 0.6802, 0.6121], ["O", 0.0678, 0.5704, 0.8879], ["Sc", 0.3204, 0.3465, 0.6388], ["Sc", 0.8048, 0.3369, 0.6873], ["O", 0.3994, 0.2268, 0.7439], ["O", 0.6485, 0.3299, 0.6118], ["Ca", 0.6352, 0.9662, 0.7011], ["Ca", 0.6681, 0.5409, 0.6974], ["Ca", 0.9197, 0.5852, 0.7473], ["O", 0.4964, 0.015, 0.6131], ["O", 0.3273, 0.6471, 0.9668], ["O", 0.1281, 0.6847, 0.6734], ["O", 0.8334, 0.1729, 0.9657], ["O", 0.0073, 0.9914, 0.9621], ["Sc", 0.6213, 0.4579, 0.8871], ["Sc", 0.1747, 0.996, 0.9403], ["Sc", 0.6725, 0.1644, 0.9389], ["Ca", 0.3177, 0.2018, 0.6979], ["O", 0.1838, 0.3372, 0.6091], ["O", 0.9869, 0.3341, 0.6813], ["O", 0.156, 0.0793, 0.806], ["Sc", 0.489, 0.6722, 0.6405], ["Sc", 0.8882, 0.1114, 0.8852], ["Ca", 0.8529, 0.3776, 0.8737], ["Sc", 0.0537, 0.8324, 0.7031], ["O", 0.6463, 0.827, 0.9644], ["O", 0.0036, 0.5162, 0.6123], ["O", 0.7018, 0.2318, 0.7785], ["O", 0.6083, 0.307, 0.8578], ["O", 0.8624, 0.7, 0.7174], ["Sc", 0.1563, 0.0162, 0.6386], ["Sc", 0.0104, 0.326, 0.9443], ["O", 0.321, 0.0339, 0.6631], ["O", 0.0628, 0.0974, 0.8778], ["Sc", 0.9998, 0.1503, 0.6954], ["O", 0.4919, 0.9997, 0.7312], ["O", 0.7165, 0.3732, 0.7219], ["O", 0.7669, 0.8987, 0.8901], ["O", 0.1705, 0.3757, 0.9135], ["Sc", 0.8816, 0.2435, 0.7594], ["Sc", 0.4879, 0.3145, 0.9427], ["O", 0.0011, 0.4884, 0.9637], ["Ca", 0.0884, 0.2253, 0.8264], ["O", 0.6641, 0.6624, 0.6584], ["O", 0.8359, 0.9995, 0.6697], ["O", 0.326, 0.723, 0.8586], ["Sc", 0.1865, 0.7838, 0.8711], ["Sc", 0.2464, 0.269, 0.8905], ["Ca", 0.9722, 0.6325, 0.9308], ["O", 0.6699, 0.8331, 0.6126], ["O", 0.1146, 0.8516, 0.9071], ["O", 0.2609, 0.3894, 0.8581], ["Sc", 0.8313, 0.8497, 0.6427], ["Sc", 0.2387, 0.5409, 0.8805], ["Sc", 0.3517, 0.513, 0.9403], ["O", 0.8118, 0.4978, 0.6632], ["O", 0.1805, 0.8383, 0.9639], ["O", 0.3237, 0.5048, 0.6606], ["Ca", 0.0242, 0.344, 0.6353], ["O", 0.1791, 0.3413, 0.9664], ["O", 0.194, 0.33, 0.7224], ["O", 0.156, 0.8359, 0.6133], ["O", 0.3295, 0.1714, 0.6126], ["O", 0.8324, 0.6667, 0.6125], ["O", 0.8426, 0.125, 0.7259], ["O", 0.4965, 0.3467, 0.6612], ["O", 0.01, 0.4412, 0.7447], ["Ca", 0.9412, 0.8456, 0.874], ["O", 0.8575, 0.242, 0.9125], ["O", 0.4556, 0.4347, 0.9105], ["O", 0.0906, 0.0313, 0.7136], ["O", 0.881, 0.2095, 0.8515], ["Ca", 0.3218, 0.8322, 0.645], ["O", 0.6471, 0.1632, 0.6695], ["Sc", 0.3312, 0.8446, 0.7531], ["Ca", 0.5602, 0.1472, 0.8158], ["Ca", 0.3788, 0.8316, 0.9399], ["O", 0.998, 0.8394, 0.6598], ["O", 0.4917, 0.4822, 0.9657], ["Ca", 0.6853, 0.0258, 0.6383], ["Sc", 0.4725, 0.1322, 0.8852], ["O", 0.3246, 0.6556, 0.7458], ["O", 0.838, 0.6668, 0.9636], ["O", 0.7998, 0.6263, 0.8967], ["O", 0.6535, 0.3146, 0.9657], ["O", 0.3692, 0.9606, 0.7911], ["O", 0.5166, 0.018, 0.966], ["Ca", 0.7787, 0.7982, 0.9357], ["Sc", 0.5648, 0.2012, 0.7446], ["O", 0.3284, 0.1575, 0.9664], ["Sc", 0.5008, 0.1732, 0.6419], ["Sc", 0.2186, 0.9495, 0.8177], ["O", 0.3917, 0.6655, 0.9106], ["O", 0.8446, 0.1814, 0.6104]]}, "definitions": "The barrier for holes is the channel's valence edge less the insulator's, and that for electrons is the insulator's conduction edge less the channel's. By our own rule, the glass's valence edge passes over one filled level for every 20 anions, which in oxides usually puts it 0.2 to 0.7 eV under the highest, and with nitrogen can put it further. Its conduction edge passes over up to as many empty levels that are spread over fewer than ten atoms.", "notes_on_the_results": {"known_limit": "Against 12 measured cases on GaN and SiC, ten of this method's conduction edges were within about 0.8 eV, as often high as low. MgO's was about 3 eV too low, and that of an oxide of Al and Ti 1.5 eV too high. So a change in the barrier for electrons between insulators was no better than predicting none. "}, "run_times": ["r²SCAN and HSE06 on the channel's crystal (8 atoms): 8 s on 16 vCPUs (Intel Xeon).", "melt, quench and vibrations of the glass with PET-MAD, 6 runs (108 atoms): 1,747 to 2,456 s each on 4 vCPUs (AMD EPYC).", "r²SCAN relaxation of the glass in the DFT code, 6 runs (108 atoms): 150 to 743 s each on 16 vCPUs (AMD EPYC, Intel Xeon).", "levels of the glass in the DFT code, once with HSE06 and twice with dielectric-dependent PBE0, 6 runs (108 atoms): 341 to 473 s each on 16 vCPUs (AMD EPYC, Intel Xeon).", "melt and quench of the insulator on the channel with PET-MAD, 10 runs (279 atoms): 805 to 2,289 s each on 16 vCPUs (AMD EPYC, Intel Xeon).", "r²SCAN relaxation of the stack in the DFT code, 10 runs (375 atoms): 198 to 532 s each on 16 vCPUs (AMD EPYC, Intel Xeon)."]}